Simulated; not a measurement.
{"formula": "BiRh3O6", "space_group": "Cmmm", "property": "optical response and colour of a metal", "method": {"name": "r²SCAN", "program": "dft", "known_error": "In our tests on 21 metals, its reflectance near 633 nm missed the measured one by 4 percentage points in the median, but by 19 to 28 in copper, TiN and AuAl₂, and in an earlier test by 38 in VN."}, "notes": ["The spectrum is that of independent particles, without local fields or spin–orbit coupling. The free electrons' damping isn't calculated, but taken as 0.1 eV. The transitions between bands are smeared by 0.1 eV, and their lifetimes, which would smooth peaks and dips, are left out.", "A reflectance is a flat surface's at normal incidence, and the colour is that of its mirror reflection in daylight. They and ε are means over polarisations. The film is free-standing and has that mean ε, and the sunlight is AM1.5G. The sphere is far smaller than the wavelength, and a value for a range is a mean over photon energy. The dip is the lowest clear local minimum from 390 to 750 nm, and its place is only rough.", "Correlation, which makes the electrons of a narrow d band heavier, is left out, so the real plasma energies are probably lower.", "The lowest plasmon is taken as the first energy at which ε₁ rises through zero with an ε₂ under 2, or under 5 if that zero is sharp."], "structure": {"cell": {"a": 7.198, "b": 10.195, "c": 3.208}, "sites": [["Bi", "2a", 0, 0, 0], ["Rh", "2b", 0.5, 0, 0], ["Rh", "4f", 0.25, 0.25, 0.5], ["O", "4j", 0, 0.1657, 0.5], ["O", "8p", 0.2025, 0.3699, 0]], "relaxed_in": "r²SCAN", "starting_structure": "a guess, made by putting other elements into another crystal's structure, and relaxing or resizing it with learned potentials"}, "values": {"unscreened_plasma_energy_of_free_electrons_eV": 2.7, "least_unscreened_plasma_energy_over_polarisations_eV": 1.69, "polarisation_of_plasmon_and_onset": "along c", "lowest_plasmon_eV": null, "interband_onset_eV": null, "reflectance_percent": {"450 nm": 37, "550 nm": 36, "633 nm": 28, "650 nm": 27}, "permittivity_at_633_nm": {"ε1": 7.1, "ε2": 6.0}, "dip_in_reflectance": {"wavelength_nm": 700, "reflectance_percent": 24}, "interband_ε2": {"0.5 eV": 8.1, "0.75 eV": 15, "1 eV": 17, "1.25 eV": 14, "1.5 eV": 8.9, "2 eV": 6.2, "3 eV": 9.8, "5 eV": 6.7}, "colour_CIELAB": {"L*": 65, "a*": -4, "b*": -4, "C*": 6}, "sunlight_absorbed_by_an_opaque_piece_percent": 60, "daylight_through_a_10_nm_film_percent": 44, "width_of_hyperbolic_range_eV": 0.35, "absorption_of_a_small_sphere_in_water_um2_per_um3": {"400 to 700 nm": 14, "700 to 1350 nm": 11}, "mean_interband_ε2_from_800_to_2500_nm": 14}, "ground_state": {"method": "r²SCAN", "program": "dft", "energy_above_hull_meV_per_atom": 3, "magnetic_order": "none"}, "notes_on_the_results": {"notes": ["The free electrons' plasma energy is 2.70 eV (3.0 along a, 1.7 along b and 3.2 along c). The plasmon is given for light polarised along c, where the crystal conducts best. That polarisation's ε₁ first rises through zero at 0.87 eV, but with an ε₂ of 9.4 that is too damped to count as a plasmon. That polarisation has no plasmon up to 24 eV.", "Up to 8 eV, the mean ε₂ of the transitions between bands has local peaks of 18 at 1.0 eV, 10 at 2.8 eV and 6.9 at 5.8 eV. For light polarised along c, the ε₂ of the transitions between bands is already over 1 at 0.3 eV, the lowest energy that is looked at, so no onset is given.", "At 633 nm, depending on the polarisation, it reflects 24% along a, 30% along b and 31% along c, a contrast of 7 points.", "Between 0.5 and 5 eV, a small sphere of it in water absorbs with its most prominent peak at 4.04 eV, where its cross-section for each volume is 38 μm² per μm³ and ε is 1.5 + 5.5i for the polarisation that absorbs most. The sphere's plasmon needs ε₁ near −3.5 and a small ε₂.", "From 0.42 eV to 0.77 eV the crystal is hyperbolic: ε₁ is negative for one polarisation and positive for another, and in both larger in size than ε₂. The loss matters least at 0.64 eV, where ε is 13 + 28i along a, 18 + 5.8i along b and −21 + 12i along c. Its lower end is set by the positive ε₁, and just beyond it ε is 5.1 + 6.0i along b. Its upper end is set by the negative ε₁, and just beyond it ε is −6.9 + 7.5i along c."]}, "run_times": {"this_property": ["r²SCAN single point with independent-particle optics (10 atoms, 480 k-points, 54 empty bands): 36 min on 4 vCPUs (AMD EPYC)."]}}